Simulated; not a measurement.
{"material": "HfRh on ZnTe(001)", "family": "metallic compounds on III–V and II–VI semiconductors", "design": {"semiconductor": "ZnTe", "face": "(001)", "contact": "HfRh"}, "name": "HfRh on ZnTe(001)", "semiconductor": "ZnTe", "semiconductor_face": "(001)", "contact": "HfRh", "contact_structure": "relaxed from COD 1522742", "contact_space_group": "Pm-3m", "spin": "none, so any magnetic order is left out", "terminating_element": null, "segregated_element": null, "method": "Periodic cells of alternating semiconductor and contact, each with two interfaces and its own orientation of the contact, which takes the strain. The learned potential PET-MAD chose each cell's endings and arrangement. Our DFT code then relaxed all but the semiconductor's middle in r²SCAN (PAW, 480 eV). A barrier joins r²SCAN's Fermi level to the bulk's HSE06 band edges through the electrostatic potential in that middle, with spin–orbit coupling in the valence edge. It and the interface energy are means of the cell's two interfaces. The interface energy is against the bulk semiconductor and the strained contact, whose strain energy is the learned potential's, at the chemical potentials given, which are in the middle of any range that is left free, and against the pure element for any added atoms. That with no reservoir has each cell at the potentials that favour it least, of those that the two crystals allow. A relaxation has settled once its forces are under 0.12 eV/Å and the next step promises under 0.03 eV, or once they are under 0.35 eV/Å and two steps have gained under 0.03 eV.", "check_against_measurements": {"summary": "This method failed its comparison with measurements on such contacts. Against 47 published barriers of cleanly laid contacts on III–V crystals, nearly all pure metals and two on an antimony-covered face, it was 0.30 eV off (root mean square), and 0.19 eV too low on average. The difference between two contacts on one crystal was 0.22 eV off, which is worse than the 0.17 eV of predicting none, though the difference between two semiconductors under one metal did beat that. These compounds, the ordered alloys and interface energies are unchecked. So these values are this method's, and aren't known to be a real contact's.", "properties": {}}, "notes": ["every interface is clean and at 0 K; the search lets the outer 3 to 4 Å of each crystal mix, which for a reactive metal can take up most or all of the contact, as that may be only 11 Å thick", "the search is short and can miss the lowest arrangement, and the barriers have no image lowering or band bending", "the k-mesh is shifted to leave out the zone's centre, so states at a band's very edge aren't sampled; a negative barrier means that the Fermi level lies in the band, and its size is rough", "VASP supplied the band edges' small steps from the k-mesh to the true extrema, and the spin–orbit shift", "the comparison with measurements above has no II–VI crystal; in a separate one, electron barriers on ZnS, ZnTe and CdTe were nearly 0.4 eV too low"], "caution": "Some of these results are doubtful; see the notes after them.", "electron_barrier_eV": 0.7, "hole_barrier_eV": 1.26, "hse06_band_gap_eV": 1.96, "interface_energy_J_per_m2": 0.61, "interface_energy_with_no_reservoir_J_per_m2": 1.11, "values_are": "means over the cells", "cells_without_a_result": 0, "barrier_standard_error_eV": 0.07, "barrier_standard_error_is": "from the 0.14 eV by which such a contact's cells usually scatter", "chemical_potentials_against_the_elements_eV": {"Zn": -0.57, "Te": -0.57, "Hf": -0.87, "Rh": -0.87}, "cells": [{"contact_face": "(110)", "contact_strains_percent": [-0.3, -6.0], "area_angstrom2": 56.1, "formula": "Hf24Rh24Te24Zn21", "electron_barrier_eV": 0.72, "hole_barrier_eV": 1.24, "interface_energy_J_per_m2": 0.38, "k_mesh": [6, 4, 1], "largest_force_eV_per_angstrom": 0.063, "relaxation_settled": true, "thickest_mixed_layer_angstrom": 0.0, "contact_atoms": 48, "contact_atoms_over_3.6_angstrom_from_the_semiconductors": 36, "structure_from_the_learned_potential": {"lattice_angstrom": [[4.324, 4.324, 0.0], [-8.647, 4.324, 0.0], [-0.583, 0.544, 38.377]], "species": ["Hf", "Hf", "Hf", "Hf", "Rh", "Rh", "Rh", "Rh", "Rh", "Rh", "Rh", "Rh", "Hf", "Hf", "Hf", "Hf", "Te", "Te", "Te", "Zn", "Zn", "Zn", "Te", "Te", "Te", "Zn", "Zn", "Zn", "Te", "Te", "Te", "Zn", "Zn", "Zn", "Te", "Te", "Te", "Zn", "Zn", "Zn", "Te", "Te", "Te", "Zn", "Zn", "Zn", "Te", "Te", "Te", "Zn", "Zn", "Zn", "Te", "Te", "Te", "Zn", "Zn", "Zn", "Te", "Te", "Te", "Hf", "Hf", "Hf", "Hf", "Rh", "Rh", "Rh", "Rh", "Rh", "Rh", "Rh", "Rh", "Hf", "Hf", "Hf", "Hf", "Rh", "Rh", "Rh", "Rh", "Hf", "Hf", "Hf", "Hf", "Rh", "Rh", "Rh", "Rh", "Hf", "Hf", "Hf", "Hf"], "cartesian_positions_angstrom": [[-2.713, 2.719, -14.863], [-5.907, 5.939, -14.871], [-0.548, 4.887, -14.857], [-3.746, 8.096, -14.868], [2.176, 4.33, -14.672], [0.013, 2.168, -14.645], [-5.417, 3.283, -14.526], [-3.2, 5.37, -14.529], [0.545, 5.941, -12.708], [-4.844, 7.038, -12.718], [-1.563, 3.717, -12.628], [-7.061, 4.938, -12.637], [1.119, 3.241, -12.329], [-1.088, 1.087, -12.332], [-4.312, 4.329, -12.209], [-2.15, 6.49, -12.176], [-2.12, 4.423, -10.041], [-6.527, 4.236, -10.043], [2.162, 4.332, -9.826], [-4.323, 4.323, -8.51], [-8.616, 4.28, -8.332], [-0.031, 4.368, -8.329], [-4.314, 6.429, -6.899], [0.001, 2.163, -6.901], [-0.01, 6.544, -6.898], [-2.162, 2.162, -5.35], [-2.162, 6.486, -5.35], [2.162, 2.162, -5.35], [-2.162, 4.324, -3.822], [-6.486, 4.324, -3.822], [2.162, 4.324, -3.822], [0.0, 0.0, -2.293], [0.0, 4.324, -2.293], [-4.324, 4.324, -2.293], [0.0, 2.162, -0.764], [0.0, 6.486, -0.764], [-4.324, 6.486, -0.764], [-2.162, 6.486, 0.764], [2.162, 2.162, 0.764], [-2.162, 2.162, 0.764], [-6.486, 4.324, 2.293], [2.162, 4.324, 2.293], [-2.162, 4.324, 2.293], [0.0, 4.324, 3.822], [-4.324, 4.324, 3.822], [0.0, 0.0, 3.822], [0.0, 6.486, 5.35], [-4.324, 6.486, 5.35], [0.0, 2.162, 5.35], [2.162, 2.159, 6.85], [-2.163, 2.153, 6.859], [-2.162, 6.492, 6.86], [2.22, 4.305, 8.41], [-2.165, 4.322, 8.404], [-6.544, 4.337, 8.413], [0.037, 4.288, 9.83], [-4.366, 4.347, 9.842], [-0.001, -0.002, 10.024], [0.01, 6.475, 11.326], [-4.412, 6.437, 11.558], [0.089, 2.206, 11.551], [-6.491, 6.492, 13.688], [-0.006, 0.008, 13.714], [-1.096, 5.439, 13.833], [-3.248, 3.234, 13.83], [-0.622, 2.758, 14.132], [-3.722, 5.911, 14.151], [1.606, 4.864, 14.213], [-5.946, 3.803, 14.235], [-5.38, 7.547, 16.044], [1.03, 1.119, 16.047], [-2.168, 4.325, 16.149], [-0.007, 6.489, 16.177], [0.546, 3.772, 16.361], [-4.889, 4.898, 16.379], [-2.723, 7.061, 16.382], [-1.622, 1.607, 16.366], [1.582, 4.896, 18.87], [-5.96, 3.796, 18.916], [-0.571, 2.725, 18.883], [-3.815, 5.974, 18.933], [-3.268, 3.271, 18.668], [2.144, 2.18, 18.65], [-1.111, 5.424, 18.668], [-0.019, 0.017, 18.65], [-4.344, 2.171, 21.008], [1.055, 1.1, 20.964], [-2.192, 4.342, 20.995], [3.2, 3.278, 20.979], [-4.892, 4.887, 21.239], [0.512, 3.797, 21.212], [-2.729, 7.049, 21.239], [-1.641, 1.64, 21.212]]}, "structure_relaxed_in_r2scan": {"lattice_angstrom": [[4.324, 4.324, 0.0], [-8.647, 4.324, 0.0], [-1.527, -0.351, 38.554]], "species": ["Hf", "Hf", "Hf", "Hf", "Rh", "Rh", "Rh", "Rh", "Rh", "Rh", "Rh", "Rh", "Hf", "Hf", "Hf", "Hf", "Te", "Te", "Te", "Zn", "Zn", "Zn", "Te", "Te", "Te", "Zn", "Zn", "Zn", "Te", "Te", "Te", "Zn", "Zn", "Zn", "Te", "Te", "Te", "Zn", "Zn", "Zn", "Te", "Te", "Te", "Zn", "Zn", "Zn", "Te", "Te", "Te", "Zn", "Zn", "Zn", "Te", "Te", "Te", "Zn", "Zn", "Zn", "Te", "Te", "Te", "Hf", "Hf", "Hf", "Hf", "Rh", "Rh", "Rh", "Rh", "Rh", "Rh", "Rh", "Rh", "Hf", "Hf", "Hf", "Hf", "Rh", "Rh", "Rh", "Rh", "Hf", "Hf", "Hf", "Hf", "Rh", "Rh", "Rh", "Rh", "Hf", "Hf", "Hf", "Hf"], "cartesian_positions_angstrom": [[-2.739, 2.663, -14.925], [-5.969, 5.9, -14.935], [-0.58, 4.822, -14.911], [-3.8, 8.064, -14.91], [2.135, 4.286, -14.528], [-0.028, 2.121, -14.528], [-5.454, 3.23, -14.467], [-3.248, 5.335, -14.469], [0.5, 5.909, -12.674], [-4.871, 6.994, -12.681], [-1.599, 3.677, -12.592], [-7.088, 4.907, -12.599], [1.079, 3.201, -12.308], [-1.11, 1.062, -12.301], [-4.341, 4.292, -12.255], [-2.184, 6.458, -12.199], [-2.106, 4.405, -10.034], [-6.565, 4.198, -10.036], [2.144, 4.3, -9.788], [-4.335, 4.316, -8.576], [-8.625, 4.265, -8.327], [-0.049, 4.37, -8.322], [-4.315, 6.407, -6.884], [-0.003, 2.154, -6.873], [-0.014, 6.552, -6.883], [-2.162, 2.162, -5.35], [-2.162, 6.486, -5.35], [2.162, 2.162, -5.35], [-2.162, 4.324, -3.822], [-6.486, 4.324, -3.822], [2.162, 4.324, -3.822], [0.0, 0.0, -2.293], [0.0, 4.324, -2.293], [-4.324, 4.324, -2.293], [0.0, 2.162, -0.764], [0.0, 6.486, -0.764], [-4.324, 6.486, -0.764], [-2.162, 6.486, 0.764], [2.162, 2.162, 0.764], [-2.162, 2.162, 0.764], [-6.486, 4.324, 2.293], [2.162, 4.324, 2.293], [-2.162, 4.324, 2.293], [0.0, 4.324, 3.822], [-4.324, 4.324, 3.822], [0.0, 0.0, 3.822], [0.0, 6.486, 5.35], [-4.324, 6.486, 5.35], [0.0, 2.162, 5.35], [2.163, 2.164, 6.863], [-2.16, 2.154, 6.877], [-2.163, 6.49, 6.877], [2.244, 4.305, 8.403], [-2.159, 4.324, 8.397], [-6.551, 4.342, 8.4], [0.061, 4.297, 9.831], [-4.376, 4.348, 9.841], [0.011, 0.001, 10.081], [0.023, 6.482, 11.296], [-4.403, 6.421, 11.55], [0.11, 2.231, 11.543], [-6.47, 6.498, 13.666], [0.021, 0.013, 13.765], [-1.071, 5.461, 13.826], [-3.214, 3.216, 13.824], [-0.603, 2.773, 14.114], [-3.676, 5.897, 14.118], [1.625, 4.875, 14.191], [-5.906, 3.801, 14.203], [-5.349, 7.555, 15.991], [1.069, 1.125, 16.005], [-2.139, 4.341, 16.142], [0.024, 6.501, 16.195], [0.579, 3.782, 16.347], [-4.869, 4.913, 16.35], [-2.691, 7.071, 16.377], [-1.601, 1.619, 16.371], [1.598, 4.938, 18.892], [-5.952, 3.84, 18.95], [-0.565, 2.77, 18.882], [-3.792, 6.008, 18.942], [-3.265, 3.318, 18.713], [2.159, 2.218, 18.693], [-1.095, 5.461, 18.717], [-0.003, 0.052, 18.687], [-4.329, 2.229, 20.921], [1.074, 1.158, 20.897], [-2.167, 4.395, 20.92], [3.228, 3.321, 20.905], [-4.869, 4.942, 21.382], [0.538, 3.853, 21.354], [-2.71, 7.102, 21.385], [-1.623, 1.696, 21.358]]}}, {"contact_face": "(110)", "contact_strains_percent": [5.1, -0.9], "area_angstrom2": 93.5, "formula": "Hf36Rh36Te42Zn35", "electron_barrier_eV": 0.62, "hole_barrier_eV": 1.34, "interface_energy_J_per_m2": 0.59, "rough_electron_barriers_at_the_semiconductors_upper_and_lower_faces_from_the_field_in_its_middle_eV": [0.76, 0.48], "k_mesh": [4, 4, 1], "largest_force_eV_per_angstrom": 0.084, "relaxation_settled": true, "thickest_mixed_layer_angstrom": 0.0, "contact_atoms": 72, "contact_atoms_over_3.6_angstrom_from_the_semiconductors": 48, "structure_from_the_learned_potential": {"lattice_angstrom": [[4.324, 8.647, 0.0], [-8.647, 4.324, 0.0], [1.024, -3.444, 37.756]], "species": ["Hf", "Hf", "Hf", "Hf", "Hf", "Rh", "Hf", "Rh", "Rh", "Rh", "Rh", "Rh", "Rh", "Rh", "Rh", "Rh", "Rh", "Rh", "Hf", "Hf", "Hf", "Hf", "Hf", "Hf", "Te", "Te", "Te", "Te", "Te", "Te", "Zn", "Zn", "Zn", "Zn", "Zn", "Te", "Te", "Te", "Te", "Te", "Zn", "Zn", "Zn", "Zn", "Zn", "Te", "Te", "Te", "Te", "Te", "Zn", "Zn", "Zn", "Zn", "Zn", "Te", "Te", "Te", "Te", "Te", "Zn", "Zn", "Zn", "Zn", "Zn", "Te", "Te", "Te", "Te", "Te", "Zn", "Zn", "Zn", "Zn", "Zn", "Te", "Te", "Te", "Te", "Te", "Zn", "Zn", "Zn", "Zn", "Zn", "Te", "Te", "Te", "Te", "Te", "Zn", "Zn", "Zn", "Zn", "Zn", "Te", "Te", "Te", "Te", "Te", "Te", "Hf", "Hf", "Hf", "Hf", "Hf", "Hf", "Rh", "Rh", "Rh", "Rh", "Rh", "Rh", "Rh", "Rh", "Rh", "Rh", "Rh", "Rh", "Hf", "Hf", "Hf", "Hf", "Hf", "Hf", "Rh", "Rh", "Rh", "Rh", "Rh", "Rh", "Hf", "Hf", "Hf", "Hf", "Hf", "Hf", "Rh", "Rh", "Rh", "Rh", "Rh", "Rh", "Hf", "Hf", "Hf", "Hf", "Hf", "Hf"], "cartesian_positions_angstrom": [[-4.393, 10.421, -14.951], [-6.566, 6.113, -14.88], [-3.659, 4.63, -14.879], [-0.784, 3.176, -14.898], [1.344, 7.524, -14.869], [-6.178, 3.247, -14.864], [-1.535, 8.961, -14.837], [1.694, 4.628, -14.782], [-1.162, 5.977, -14.741], [-0.541, 0.254, -14.789], [-4.038, 7.429, -14.759], [-3.383, 1.69, -14.729], [-2.9, 9.97, -12.881], [2.717, 6.57, -12.885], [0.622, 2.495, -12.851], [-5.118, 5.391, -12.835], [-0.188, 7.928, -12.797], [-2.282, 3.743, -12.802], [-7.699, 3.969, -12.563], [-1.908, 1.062, -12.498], [-5.408, 8.237, -12.529], [-4.831, 2.592, -12.473], [-2.586, 6.668, -12.448], [0.338, 5.28, -12.436], [0.279, 9.345, -10.557], [3.333, 7.743, -10.53], [-3.222, 8.648, -10.535], [-6.007, 4.35, -10.236], [-2.095, 4.701, -10.245], [1.718, 3.843, -10.086], [-4.087, 4.454, -8.487], [-8.151, 4.232, -8.469], [-0.228, 4.25, -8.436], [-4.82, 8.68, -8.441], [0.031, 8.699, -8.106], [0.018, 10.959, -6.882], [-4.327, 6.54, -6.925], [-4.315, 10.78, -6.902], [-0.03, 2.08, -6.957], [0.0, 6.436, -6.924], [2.162, 6.486, -5.35], [-2.162, 2.162, -5.35], [-2.162, 6.486, -5.35], [-2.162, 10.809, -5.35], [-6.486, 6.486, -5.35], [2.162, 8.647, -3.822], [-2.162, 4.324, -3.822], [-2.162, 8.647, -3.822], [-6.486, 4.324, -3.822], [-6.486, 8.647, -3.822], [-4.324, 8.647, -2.293], [0.0, 0.0, -2.293], [0.0, 4.324, -2.293], [0.0, 8.647, -2.293], [-4.324, 4.324, -2.293], [-4.324, 10.809, -0.764], [0.0, 2.162, -0.764], [0.0, 6.486, -0.764], [0.0, 10.809, -0.764], [-4.324, 6.486, -0.764], [-2.162, 6.486, 0.764], [-2.162, 10.809, 0.764], [-6.486, 6.486, 0.764], [2.162, 6.486, 0.764], [-2.162, 2.162, 0.764], [-2.162, 8.647, 2.293], [-6.486, 4.324, 2.293], [-6.486, 8.647, 2.293], [2.162, 8.647, 2.293], [-2.162, 4.324, 2.293], [0.0, 4.324, 3.822], [0.0, 8.647, 3.822], [-4.324, 4.324, 3.822], [-4.324, 8.647, 3.822], [-8.647, 4.324, 3.822], [0.0, 6.486, 5.35], [0.0, 10.809, 5.35], [-4.324, 6.486, 5.35], [-4.324, 10.809, 5.35], [0.0, 2.162, 5.35], [-6.489, 6.453, 6.827], [2.148, 6.482, 6.865], [-2.153, 2.139, 6.942], [-2.143, 6.492, 6.841], [-2.168, 10.84, 6.822], [-2.21, 8.684, 8.323], [-6.481, 8.598, 8.341], [-6.512, 4.318, 8.39], [-2.081, 4.404, 8.481], [2.159, 8.562, 8.534], [-4.329, 4.539, 9.842], [-0.112, 8.881, 9.896], [-4.328, 8.603, 9.932], [-4.26, 12.767, 10.04], [0.082, 4.141, 10.028], [-4.04, 2.437, 11.368], [-5.08, 6.519, 11.491], [-0.42, 1.878, 11.621], [-3.464, 10.718, 11.624], [1.59, 5.668, 11.696], [-1.4, 7.406, 11.817], [1.656, 9.894, 13.702], [-4.151, 12.715, 13.688], [-1.298, 11.206, 13.75], [-6.276, 8.201, 13.768], [-0.488, 5.414, 13.789], [-3.359, 6.856, 13.783], [2.033, 7.146, 14.015], [-5.985, 5.372, 14.143], [-3.858, 9.566, 14.102], [-0.071, 2.668, 14.159], [-0.756, 8.575, 14.111], [-3.009, 4.005, 14.157], [3.069, 9.057, 16.012], [0.926, 4.718, 16.035], [-2.784, 11.87, 16.019], [-1.91, 6.193, 16.049], [0.209, 10.505, 16.087], [-4.834, 7.592, 16.097], [-5.23, 10.528, 16.048], [-4.475, 4.745, 16.145], [0.581, 7.663, 16.123], [-1.591, 3.321, 16.191], [-2.313, 9.074, 16.153], [-7.362, 6.14, 16.216], [-3.799, 9.813, 18.349], [-5.788, 5.685, 18.454], [1.996, 6.878, 18.351], [-0.054, 2.828, 18.493], [-0.753, 8.586, 18.438], [-3.123, 3.883, 18.43], [-6.246, 8.443, 18.347], [-4.094, 12.735, 18.374], [-0.507, 5.57, 18.378], [1.732, 9.838, 18.379], [-3.327, 6.966, 18.375], [-1.248, 11.328, 18.36], [-4.758, 7.854, 20.568], [-2.502, 12.299, 20.576], [1.024, 4.978, 20.622], [3.273, 9.402, 20.591], [-1.75, 6.56, 20.573], [0.236, 10.578, 20.631], [-7.282, 6.347, 20.684], [-5.145, 10.661, 20.627], [-1.554, 3.462, 20.682], [0.666, 7.752, 20.659], [-4.384, 4.857, 20.658], [-2.288, 9.243, 20.635]]}, "structure_relaxed_in_r2scan": {"lattice_angstrom": [[4.324, 8.647, 0.0], [-8.647, 4.324, 0.0], [1.093, -3.297, 37.8]], "species": ["Hf", "Hf", "Hf", "Hf", "Hf", "Rh", "Hf", "Rh", "Rh", "Rh", "Rh", "Rh", "Rh", "Rh", "Rh", "Rh", "Rh", "Rh", "Hf", "Hf", "Hf", "Hf", "Hf", "Hf", "Te", "Te", "Te", "Te", "Te", "Te", "Zn", "Zn", "Zn", "Zn", "Zn", "Te", "Te", "Te", "Te", "Te", "Zn", "Zn", "Zn", "Zn", "Zn", "Te", "Te", "Te", "Te", "Te", "Zn", "Zn", "Zn", "Zn", "Zn", "Te", "Te", "Te", "Te", "Te", "Zn", "Zn", "Zn", "Zn", "Zn", "Te", "Te", "Te", "Te", "Te", "Zn", "Zn", "Zn", "Zn", "Zn", "Te", "Te", "Te", "Te", "Te", "Zn", "Zn", "Zn", "Zn", "Zn", "Te", "Te", "Te", "Te", "Te", "Zn", "Zn", "Zn", "Zn", "Zn", "Te", "Te", "Te", "Te", "Te", "Te", "Hf", "Hf", "Hf", "Hf", "Hf", "Hf", "Rh", "Rh", "Rh", "Rh", "Rh", "Rh", "Rh", "Rh", "Rh", "Rh", "Rh", "Rh", "Hf", "Hf", "Hf", "Hf", "Hf", "Hf", "Rh", "Rh", "Rh", "Rh", "Rh", "Rh", "Hf", "Hf", "Hf", "Hf", "Hf", "Hf", "Rh", "Rh", "Rh", "Rh", "Rh", "Rh", "Hf", "Hf", "Hf", "Hf", "Hf", "Hf"], "cartesian_positions_angstrom": [[-4.388, 10.343, -14.88], [-6.601, 6.074, -14.95], [-3.661, 4.575, -14.926], [-0.791, 3.155, -14.973], [1.324, 7.478, -14.778], [-6.186, 3.207, -14.898], [-1.562, 8.919, -14.823], [1.752, 4.643, -14.879], [-1.179, 6.011, -14.806], [-0.579, 0.14, -14.816], [-4.064, 7.368, -14.782], [-3.397, 1.627, -14.752], [-2.83, 9.988, -12.833], [2.675, 6.428, -12.816], [0.621, 2.479, -12.926], [-5.144, 5.345, -12.85], [-0.275, 7.844, -12.742], [-2.264, 3.754, -12.828], [-7.657, 3.979, -12.575], [-1.858, 1.087, -12.525], [-5.512, 8.109, -12.487], [-4.795, 2.602, -12.477], [-2.616, 6.586, -12.452], [0.321, 5.237, -12.413], [0.268, 9.316, -10.595], [3.375, 7.773, -10.573], [-3.26, 8.594, -10.592], [-5.998, 4.441, -10.244], [-2.105, 4.645, -10.226], [1.796, 3.995, -9.93], [-4.091, 4.457, -8.478], [-8.139, 4.301, -8.513], [-0.247, 4.261, -8.426], [-4.767, 8.753, -8.397], [0.082, 8.7, -8.136], [0.016, 10.95, -6.864], [-4.32, 6.561, -6.899], [-4.298, 10.848, -6.879], [-0.031, 2.101, -6.923], [-0.012, 6.452, -6.901], [2.162, 6.486, -5.35], [-2.162, 2.162, -5.35], [-2.162, 6.486, -5.35], [-2.162, 10.809, -5.35], [-6.486, 6.486, -5.35], [2.162, 8.647, -3.822], [-2.162, 4.324, -3.822], [-2.162, 8.647, -3.822], [-6.486, 4.324, -3.822], [-6.486, 8.647, -3.822], [-4.324, 8.647, -2.293], [0.0, 0.0, -2.293], [0.0, 4.324, -2.293], [0.0, 8.647, -2.293], [-4.324, 4.324, -2.293], [-4.324, 10.809, -0.764], [0.0, 2.162, -0.764], [0.0, 6.486, -0.764], [0.0, 10.809, -0.764], [-4.324, 6.486, -0.764], [-2.162, 6.486, 0.764], [-2.162, 10.809, 0.764], [-6.486, 6.486, 0.764], [2.162, 6.486, 0.764], [-2.162, 2.162, 0.764], [-2.162, 8.647, 2.293], [-6.486, 4.324, 2.293], [-6.486, 8.647, 2.293], [2.162, 8.647, 2.293], [-2.162, 4.324, 2.293], [0.0, 4.324, 3.822], [0.0, 8.647, 3.822], [-4.324, 4.324, 3.822], [-4.324, 8.647, 3.822], [-8.647, 4.324, 3.822], [0.0, 6.486, 5.35], [0.0, 10.809, 5.35], [-4.324, 6.486, 5.35], [-4.324, 10.809, 5.35], [0.0, 2.162, 5.35], [-6.488, 6.439, 6.848], [2.149, 6.481, 6.876], [-2.151, 2.126, 6.969], [-2.146, 6.468, 6.853], [-2.172, 10.832, 6.84], [-2.228, 8.658, 8.306], [-6.499, 8.6, 8.314], [-6.534, 4.298, 8.4], [-2.079, 4.382, 8.473], [2.156, 8.547, 8.527], [-4.327, 4.477, 9.854], [-0.142, 8.818, 9.88], [-4.347, 8.557, 9.916], [-4.283, 12.757, 10.095], [0.094, 4.113, 10.042], [-4.077, 2.324, 11.306], [-5.041, 6.504, 11.414], [-0.415, 1.893, 11.646], [-3.474, 10.713, 11.665], [1.57, 5.616, 11.724], [-1.393, 7.378, 11.888], [1.672, 9.939, 13.691], [-4.137, 12.698, 13.727], [-1.24, 11.28, 13.76], [-6.295, 8.123, 13.751], [-0.526, 5.36, 13.836], [-3.418, 6.807, 13.788], [2.072, 7.213, 13.957], [-5.929, 5.397, 14.198], [-3.962, 9.484, 14.049], [-0.071, 2.643, 14.184], [-0.722, 8.681, 14.074], [-3.02, 4.029, 14.227], [3.067, 9.033, 16.055], [0.906, 4.698, 16.096], [-2.816, 11.813, 16.018], [-1.874, 6.297, 16.11], [0.186, 10.5, 16.149], [-4.825, 7.63, 16.165], [-5.259, 10.512, 16.011], [-4.463, 4.758, 16.246], [0.582, 7.684, 16.065], [-1.602, 3.297, 16.238], [-2.334, 9.093, 16.085], [-7.341, 6.133, 16.264], [-3.828, 9.769, 18.352], [-5.757, 5.806, 18.492], [1.948, 6.852, 18.322], [-0.049, 2.794, 18.476], [-0.792, 8.526, 18.398], [-3.141, 3.752, 18.452], [-6.247, 8.486, 18.394], [-4.067, 12.75, 18.42], [-0.513, 5.581, 18.403], [1.749, 9.783, 18.401], [-3.298, 7.017, 18.414], [-1.292, 11.316, 18.377], [-4.744, 7.896, 20.685], [-2.387, 12.502, 20.588], [1.061, 5.047, 20.716], [3.343, 9.564, 20.624], [-1.711, 6.684, 20.631], [0.234, 10.587, 20.652], [-7.231, 6.466, 20.713], [-5.126, 10.724, 20.67], [-1.534, 3.55, 20.687], [0.703, 7.812, 20.671], [-4.281, 4.945, 20.658], [-2.291, 9.322, 20.666]]}}, {"contact_face": "(100)", "contact_strains_percent": [-0.9, -0.9], "area_angstrom2": 93.5, "formula": "Hf38Rh45Te40Zn35", "electron_barrier_eV": 0.74, "hole_barrier_eV": 1.22, "interface_energy_J_per_m2": 0.86, "k_mesh": [4, 4, 1], "largest_force_eV_per_angstrom": 0.076, "relaxation_settled": true, "thickest_mixed_layer_angstrom": 0.0, "contact_atoms": 83, "contact_atoms_over_3.6_angstrom_from_the_semiconductors": 63, "structure_from_the_learned_potential": {"lattice_angstrom": [[4.324, 8.647, 0.0], [-8.647, 4.324, 0.0], [-3.629, -0.75, 38.81]], "species": ["Hf", "Hf", "Hf", "Hf", "Hf", "Hf", "Hf", "Hf", "Hf", "Rh", "Rh", "Rh", "Rh", "Rh", "Rh", "Rh", "Rh", "Rh", "Te", "Hf", "Te", "Te", "Te", "Te", "Zn", "Zn", "Zn", "Zn", "Zn", "Te", "Te", "Te", "Te", "Te", "Zn", "Zn", "Zn", "Zn", "Zn", "Te", "Te", "Te", "Te", "Te", "Zn", "Zn", "Zn", "Zn", "Zn", "Te", "Te", "Te", "Te", "Te", "Zn", "Zn", "Zn", "Zn", "Zn", "Te", "Te", "Te", "Te", "Te", "Zn", "Zn", "Zn", "Zn", "Zn", "Te", "Te", "Te", "Te", "Te", "Zn", "Zn", "Zn", "Zn", "Zn", "Te", "Te", "Te", "Te", "Te", "Zn", "Zn", "Zn", "Zn", "Zn", "Te", "Te", "Te", "Te", "Te", "Hf", "Rh", "Rh", "Rh", "Rh", "Rh", "Rh", "Rh", "Rh", "Rh", "Hf", "Hf", "Hf", "Hf", "Hf", "Hf", "Hf", "Hf", "Hf", "Rh", "Rh", "Rh", "Rh", "Rh", "Rh", "Rh", "Rh", "Rh", "Hf", "Hf", "Hf", "Hf", "Hf", "Hf", "Hf", "Hf", "Hf", "Rh", "Rh", "Rh", "Rh", "Rh", "Rh", "Rh", "Rh", "Rh", "Hf", "Hf", "Hf", "Hf", "Hf", "Hf", "Hf", "Hf", "Hf", "Rh", "Rh", "Rh", "Rh", "Rh", "Rh", "Rh", "Rh", "Rh"], "cartesian_positions_angstrom": [[1.095, 7.942, -13.735], [-3.241, 6.479, -13.658], [-0.318, 5.035, -13.728], [-6.085, 7.914, -13.626], [-1.756, 2.162, -13.638], [-7.55, 5.055, -13.623], [-4.649, 10.8, -13.641], [-4.642, 3.591, -13.588], [-1.757, 9.402, -13.621], [-2.413, 4.352, -12.361], [-5.443, 5.708, -12.279], [3.184, 8.61, -12.352], [0.459, 2.976, -12.279], [1.724, 5.791, -12.29], [-3.878, 8.646, -12.314], [0.483, 10.009, -12.269], [-2.486, 11.585, -12.287], [-1.027, 7.182, -12.32], [-2.06, 8.659, -10.089], [0.072, 6.454, -10.073], [-6.447, 4.397, -10.025], [-2.095, 4.425, -9.764], [2.029, 8.7, -9.913], [-6.593, 8.549, -10.065], [-4.385, 4.408, -8.426], [-8.625, 4.279, -8.522], [-4.292, 8.61, -8.552], [0.062, 4.07, -8.317], [-0.095, 8.873, -8.302], [-0.004, 10.938, -6.83], [-4.337, 6.539, -6.896], [-4.319, 10.772, -6.972], [0.003, 2.017, -6.83], [0.014, 6.483, -6.96], [2.162, 6.486, -5.35], [-2.162, 2.162, -5.35], [-2.162, 6.486, -5.35], [-2.162, 10.809, -5.35], [-6.486, 6.486, -5.35], [2.162, 8.647, -3.822], [-2.162, 4.324, -3.822], [-2.162, 8.647, -3.822], [-6.486, 4.324, -3.822], [-6.486, 8.647, -3.822], [-4.324, 8.647, -2.293], [0.0, 0.0, -2.293], [0.0, 4.324, -2.293], [0.0, 8.647, -2.293], [-4.324, 4.324, -2.293], [-4.324, 10.809, -0.764], [0.0, 2.162, -0.764], [0.0, 6.486, -0.764], [0.0, 10.809, -0.764], [-4.324, 6.486, -0.764], [-2.162, 6.486, 0.764], [-2.162, 10.809, 0.764], [-6.486, 6.486, 0.764], [2.162, 6.486, 0.764], [-2.162, 2.162, 0.764], [-2.162, 8.647, 2.293], [-6.486, 4.324, 2.293], [-6.486, 8.647, 2.293], [2.162, 8.647, 2.293], [-2.162, 4.324, 2.293], [0.0, 4.324, 3.822], [0.0, 8.647, 3.822], [-4.324, 4.324, 3.822], [-4.324, 8.647, 3.822], [-8.647, 4.324, 3.822], [0.0, 6.486, 5.35], [0.0, 10.809, 5.35], [-4.324, 6.486, 5.35], [-4.324, 10.809, 5.35], [0.0, 2.162, 5.35], [-6.49, 6.475, 6.877], [2.158, 6.551, 6.904], [-2.164, 2.084, 6.86], [-2.159, 6.482, 6.828], [-2.155, 10.824, 6.826], [-2.272, 4.3, 8.313], [-2.007, 8.653, 8.332], [-6.498, 4.303, 8.376], [2.146, 8.655, 8.539], [2.128, 4.34, 8.481], [-4.101, 8.747, 9.76], [-0.258, 4.25, 9.868], [-4.267, 12.954, 9.943], [-4.378, 4.293, 9.921], [-0.022, 8.636, 10.146], [-4.186, 6.566, 11.263], [0.196, 2.196, 11.469], [-4.306, 10.742, 11.53], [-0.234, 10.908, 11.533], [0.021, 6.306, 11.553], [-6.319, 8.585, 11.63], [2.516, 6.288, 13.695], [-6.029, 3.475, 13.732], [-3.323, 9.376, 13.775], [-1.672, 5.086, 13.804], [1.128, 3.555, 13.841], [-4.679, 6.531, 13.84], [-0.346, 0.806, 13.812], [-0.294, 7.811, 13.846], [-3.244, 2.122, 13.842], [-3.95, 11.512, 15.059], [-3.939, 4.298, 15.088], [-2.5, 7.178, 15.141], [1.83, 8.61, 15.13], [-6.816, 5.688, 15.142], [-1.075, 10.043, 15.123], [0.386, 5.726, 15.235], [-5.391, 8.627, 15.216], [-1.096, 2.873, 15.183], [-0.342, 7.914, 16.91], [2.564, 6.528, 16.874], [-3.206, 9.359, 16.859], [-1.828, 5.012, 16.884], [1.051, 3.503, 16.947], [-4.672, 6.421, 16.892], [-3.217, 2.119, 16.875], [-0.352, 0.676, 16.864], [-6.121, 3.559, 16.804], [0.366, 5.732, 18.518], [-5.409, 8.621, 18.486], [-2.514, 7.174, 18.473], [-1.084, 2.847, 18.514], [-6.839, 5.699, 18.492], [-3.973, 4.279, 18.477], [1.812, 8.617, 18.495], [-3.94, 11.506, 18.468], [-1.076, 10.078, 18.484], [-0.358, 7.904, 20.165], [2.542, 6.453, 20.167], [-3.245, 9.335, 20.066], [-1.806, 5.018, 20.188], [1.098, 3.56, 20.148], [-4.683, 6.455, 20.108], [-3.254, 2.13, 20.14], [-0.353, 0.672, 20.15], [-6.124, 3.563, 20.265], [0.375, 5.733, 21.82], [-5.39, 8.626, 21.814], [-2.531, 7.191, 21.788], [-1.076, 2.846, 21.826], [-6.854, 5.739, 21.818], [-3.958, 4.3, 21.803], [1.814, 8.614, 21.824], [-3.968, 11.486, 21.834], [-1.09, 10.046, 21.823], [-0.331, 7.89, 23.398], [2.526, 6.44, 23.464], [-3.249, 9.386, 23.478], [-1.743, 5.005, 23.417], [1.091, 3.584, 23.43], [-4.732, 6.485, 23.378], [-3.238, 2.103, 23.418], [-0.353, 0.686, 23.458], [-6.144, 3.561, 23.424]]}, "structure_relaxed_in_r2scan": {"lattice_angstrom": [[4.324, 8.647, 0.0], [-8.647, 4.324, 0.0], [-3.707, -0.833, 39.026]], "species": ["Hf", "Hf", "Hf", "Hf", "Hf", "Hf", "Hf", "Hf", "Hf", "Rh", "Rh", "Rh", "Rh", "Rh", "Rh", "Rh", "Rh", "Rh", "Te", "Hf", "Te", "Te", "Te", "Te", "Zn", "Zn", "Zn", "Zn", "Zn", "Te", "Te", "Te", "Te", "Te", "Zn", "Zn", "Zn", "Zn", "Zn", "Te", "Te", "Te", "Te", "Te", "Zn", "Zn", "Zn", "Zn", "Zn", "Te", "Te", "Te", "Te", "Te", "Zn", "Zn", "Zn", "Zn", "Zn", "Te", "Te", "Te", "Te", "Te", "Zn", "Zn", "Zn", "Zn", "Zn", "Te", "Te", "Te", "Te", "Te", "Zn", "Zn", "Zn", "Zn", "Zn", "Te", "Te", "Te", "Te", "Te", "Zn", "Zn", "Zn", "Zn", "Zn", "Te", "Te", "Te", "Te", "Te", "Hf", "Rh", "Rh", "Rh", "Rh", "Rh", "Rh", "Rh", "Rh", "Rh", "Hf", "Hf", "Hf", "Hf", "Hf", "Hf", "Hf", "Hf", "Hf", "Rh", "Rh", "Rh", "Rh", "Rh", "Rh", "Rh", "Rh", "Rh", "Hf", "Hf", "Hf", "Hf", "Hf", "Hf", "Hf", "Hf", "Hf", "Rh", "Rh", "Rh", "Rh", "Rh", "Rh", "Rh", "Rh", "Rh", "Hf", "Hf", "Hf", "Hf", "Hf", "Hf", "Hf", "Hf", "Hf", "Rh", "Rh", "Rh", "Rh", "Rh", "Rh", "Rh", "Rh", "Rh"], "cartesian_positions_angstrom": [[1.221, 7.999, -13.766], [-3.129, 6.528, -13.669], [-0.203, 5.105, -13.707], [-5.971, 7.986, -13.579], [-1.65, 2.22, -13.629], [-7.464, 5.118, -13.612], [-4.547, 10.871, -13.624], [-4.53, 3.655, -13.639], [-1.64, 9.48, -13.734], [-2.324, 4.396, -12.371], [-5.326, 5.756, -12.328], [3.251, 8.657, -12.336], [0.543, 3.041, -12.275], [1.837, 5.842, -12.216], [-3.654, 8.703, -12.36], [0.527, 10.068, -12.339], [-2.366, 11.627, -12.365], [-0.916, 7.292, -12.33], [-2.182, 8.571, -10.02], [-0.047, 6.409, -10.136], [-6.429, 4.393, -10.084], [-2.115, 4.338, -9.756], [2.017, 8.602, -9.948], [-6.614, 8.544, -10.022], [-4.411, 4.396, -8.443], [-8.632, 4.254, -8.572], [-4.352, 8.607, -8.46], [0.057, 4.099, -8.265], [-0.111, 8.89, -8.375], [-0.009, 10.918, -6.829], [-4.349, 6.505, -6.858], [-4.321, 10.788, -6.933], [0.004, 1.998, -6.83], [-0.012, 6.503, -6.921], [2.162, 6.486, -5.35], [-2.162, 2.162, -5.35], [-2.162, 6.486, -5.35], [-2.162, 10.809, -5.35], [-6.486, 6.486, -5.35], [2.162, 8.647, -3.822], [-2.162, 4.324, -3.822], [-2.162, 8.647, -3.822], [-6.486, 4.324, -3.822], [-6.486, 8.647, -3.822], [-4.324, 8.647, -2.293], [0.0, 0.0, -2.293], [0.0, 4.324, -2.293], [0.0, 8.647, -2.293], [-4.324, 4.324, -2.293], [-4.324, 10.809, -0.764], [0.0, 2.162, -0.764], [0.0, 6.486, -0.764], [0.0, 10.809, -0.764], [-4.324, 6.486, -0.764], [-2.162, 6.486, 0.764], [-2.162, 10.809, 0.764], [-6.486, 6.486, 0.764], [2.162, 6.486, 0.764], [-2.162, 2.162, 0.764], [-2.162, 8.647, 2.293], [-6.486, 4.324, 2.293], [-6.486, 8.647, 2.293], [2.162, 8.647, 2.293], [-2.162, 4.324, 2.293], [0.0, 4.324, 3.822], [0.0, 8.647, 3.822], [-4.324, 4.324, 3.822], [-4.324, 8.647, 3.822], [-8.647, 4.324, 3.822], [0.0, 6.486, 5.35], [0.0, 10.809, 5.35], [-4.324, 6.486, 5.35], [-4.324, 10.809, 5.35], [0.0, 2.162, 5.35], [-6.49, 6.471, 6.889], [2.157, 6.523, 6.915], [-2.161, 2.097, 6.882], [-2.159, 6.485, 6.848], [-2.152, 10.799, 6.836], [-2.256, 4.308, 8.325], [-2.009, 8.646, 8.341], [-6.482, 4.284, 8.348], [2.136, 8.638, 8.493], [2.114, 4.319, 8.454], [-4.137, 8.728, 9.739], [-0.266, 4.252, 9.932], [-4.277, 12.908, 9.886], [-4.375, 4.274, 9.938], [0.01, 8.606, 10.157], [-4.12, 6.545, 11.27], [0.236, 2.117, 11.395], [-4.322, 10.718, 11.506], [-0.216, 10.881, 11.523], [0.056, 6.316, 11.612], [-6.304, 8.485, 11.712], [2.486, 6.371, 13.646], [-6.068, 3.551, 13.724], [-3.369, 9.414, 13.78], [-1.72, 5.12, 13.851], [1.057, 3.674, 13.82], [-4.676, 6.585, 13.828], [-0.354, 0.922, 13.761], [-0.322, 7.832, 13.87], [-3.31, 2.181, 13.856], [-3.986, 11.585, 15.011], [-3.986, 4.348, 15.098], [-2.534, 7.243, 15.144], [1.807, 8.662, 15.086], [-6.849, 5.765, 15.095], [-1.123, 10.086, 15.101], [0.356, 5.794, 15.268], [-5.428, 8.698, 15.209], [-1.144, 2.914, 15.181], [-0.329, 7.994, 16.893], [2.577, 6.608, 16.776], [-3.261, 9.45, 16.837], [-1.853, 5.031, 16.903], [1.007, 3.566, 16.949], [-4.753, 6.501, 16.872], [-3.25, 2.15, 16.858], [-0.367, 0.723, 16.767], [-6.166, 3.623, 16.755], [0.368, 5.768, 18.595], [-5.475, 8.705, 18.595], [-2.573, 7.239, 18.442], [-1.071, 2.821, 18.552], [-6.919, 5.697, 18.579], [-4.064, 4.31, 18.472], [1.843, 8.608, 18.556], [-4.004, 11.569, 18.576], [-1.161, 10.157, 18.499], [-0.484, 7.944, 20.009], [2.486, 6.397, 20.519], [-3.31, 9.282, 20.166], [-1.901, 5.051, 19.984], [1.093, 3.561, 20.409], [-4.683, 6.481, 20.043], [-3.303, 2.172, 19.976], [-0.34, 0.662, 20.509], [-6.164, 3.566, 20.521], [0.283, 5.754, 21.979], [-5.368, 8.577, 21.971], [-2.498, 7.152, 21.818], [-1.136, 2.867, 21.977], [-6.815, 5.731, 22.01], [-3.903, 4.269, 21.891], [1.756, 8.634, 21.965], [-3.953, 11.458, 22.021], [-1.024, 10.007, 21.939], [-0.265, 7.886, 23.692], [2.522, 6.45, 23.641], [-3.165, 9.367, 23.609], [-1.716, 4.955, 23.721], [1.073, 3.566, 23.614], [-4.696, 6.455, 23.576], [-3.182, 2.096, 23.712], [-0.347, 0.692, 23.653], [-6.074, 3.55, 23.633]]}}, {"contact_face": "(100)", "contact_strains_percent": [5.1, 5.1], "area_angstrom2": 93.5, "formula": "Hf34Rh39Te46Zn40", "electron_barrier_eV": 0.72, "hole_barrier_eV": 1.24, "interface_energy_J_per_m2": 0.6, "k_mesh": [4, 4, 1], "largest_force_eV_per_angstrom": 0.117, "relaxation_settled": true, "thickest_mixed_layer_angstrom": 1.8, "contact_atoms": 73, "contact_atoms_over_3.6_angstrom_from_the_semiconductors": 49, "structure_from_the_learned_potential": {"lattice_angstrom": [[4.324, 8.647, 0.0], [-8.647, 4.324, 0.0], [-1.408, 5.661, 40.771]], "species": ["Rh", "Rh", "Rh", "Rh", "Rh", "Rh", "Rh", "Rh", "Hf", "Hf", "Hf", "Hf", "Hf", "Hf", "Hf", "Hf", "Rh", "Rh", "Rh", "Rh", "Rh", "Rh", "Rh", "Rh", "Hf", "Te", "Te", "Te", "Te", "Te", "Zn", "Zn", "Zn", "Zn", "Zn", "Te", "Te", "Te", "Te", "Te", "Zn", "Zn", "Zn", "Zn", "Zn", "Te", "Te", "Te", "Te", "Te", "Zn", "Zn", "Zn", "Zn", "Zn", "Te", "Te", "Te", "Te", "Te", "Zn", "Zn", "Zn", "Zn", "Zn", "Te", "Te", "Te", "Te", "Te", "Zn", "Zn", "Zn", "Zn", "Zn", "Te", "Te", "Te", "Te", "Te", "Zn", "Zn", "Zn", "Zn", "Zn", "Te", "Te", "Te", "Te", "Te", "Zn", "Zn", "Zn", "Zn", "Zn", "Te", "Te", "Te", "Te", "Te", "Zn", "Zn", "Zn", "Zn", "Zn", "Te", "Te", "Te", "Te", "Te", "Hf", "Te", "Rh", "Rh", "Rh", "Rh", "Rh", "Rh", "Rh", "Hf", "Hf", "Hf", "Hf", "Hf", "Hf", "Hf", "Hf", "Rh", "Rh", "Rh", "Rh", "Rh", "Rh", "Rh", "Rh", "Hf", "Hf", "Hf", "Hf", "Hf", "Hf", "Hf", "Hf", "Rh", "Rh", "Rh", "Rh", "Rh", "Rh", "Rh", "Rh", "Hf", "Hf", "Hf", "Hf", "Hf", "Hf", "Hf", "Hf"], "cartesian_positions_angstrom": [[-4.723, 3.115, -18.174], [-5.799, 6.21, -18.181], [-4.017, 10.57, -18.165], [-2.641, 7.433, -18.084], [-0.706, 0.676, -18.133], [1.554, 5.032, -18.09], [0.41, 8.5, -18.03], [-1.476, 4.004, -18.075], [-7.036, 4.049, -16.688], [-3.665, 5.139, -16.43], [-1.672, 9.488, -16.349], [-4.887, 8.421, -16.377], [-2.644, 1.904, -16.325], [0.587, 2.952, -16.36], [2.578, 7.315, -16.344], [-0.557, 6.263, -16.295], [-3.821, 10.682, -15.325], [-4.958, 3.084, -15.309], [-2.856, 7.322, -15.193], [-5.85, 6.034, -15.3], [-0.341, 0.73, -15.245], [1.559, 5.112, -15.202], [-1.51, 3.997, -15.185], [0.405, 8.536, -15.114], [-6.507, 4.265, -13.304], [-0.027, 2.273, -13.064], [0.092, 6.503, -13.191], [-0.038, 10.652, -12.967], [-4.396, 6.359, -12.969], [-4.248, 10.93, -12.774], [-2.156, 2.184, -11.494], [-2.041, 6.387, -11.583], [2.092, 6.587, -11.458], [-6.529, 6.747, -11.453], [-2.09, 10.59, -11.324], [-6.467, 4.365, -10.063], [-2.134, 4.319, -9.964], [2.131, 8.704, -9.934], [2.145, 4.449, -9.887], [-2.149, 8.475, -9.895], [4.324, 8.654, -8.456], [-4.305, 4.344, -8.45], [-4.32, 8.638, -8.371], [-0.021, 4.327, -8.363], [0.007, 8.642, -8.356], [-0.01, 10.837, -6.909], [-4.332, 6.471, -6.89], [-4.311, 10.829, -6.911], [0.008, 2.146, -6.899], [0.001, 6.483, -6.86], [2.162, 6.486, -5.35], [-2.162, 2.162, -5.35], [-2.162, 6.486, -5.35], [-2.162, 10.809, -5.35], [-6.486, 6.486, -5.35], [2.162, 8.647, -3.822], [-2.162, 4.324, -3.822], [-2.162, 8.647, -3.822], [-6.486, 4.324, -3.822], [-6.486, 8.647, -3.822], [-4.324, 8.647, -2.293], [0.0, 0.0, -2.293], [0.0, 4.324, -2.293], [0.0, 8.647, -2.293], [-4.324, 4.324, -2.293], [-4.324, 10.809, -0.764], [0.0, 2.162, -0.764], [0.0, 6.486, -0.764], [0.0, 10.809, -0.764], [-4.324, 6.486, -0.764], [-2.162, 6.486, 0.764], [-2.162, 10.809, 0.764], [-6.486, 6.486, 0.764], [2.162, 6.486, 0.764], [-2.162, 2.162, 0.764], [-2.162, 8.647, 2.293], [-6.486, 4.324, 2.293], [-6.486, 8.647, 2.293], [2.162, 8.647, 2.293], [-2.162, 4.324, 2.293], [0.0, 4.324, 3.822], [0.0, 8.647, 3.822], [-4.324, 4.324, 3.822], [-4.324, 8.647, 3.822], [-8.647, 4.324, 3.822], [0.0, 6.486, 5.35], [0.0, 10.809, 5.35], [-4.324, 6.486, 5.35], [-4.324, 10.809, 5.35], [0.0, 2.162, 5.35], [-6.487, 6.535, 6.891], [2.162, 6.432, 6.846], [-2.158, 2.144, 6.841], [-2.161, 6.492, 6.836], [-2.167, 10.801, 6.881], [-1.965, 4.322, 8.341], [2.019, 8.606, 8.345], [-2.268, 8.63, 8.386], [-6.46, 8.664, 8.479], [-6.479, 4.348, 8.481], [-4.047, 4.386, 9.789], [4.093, 8.649, 9.83], [-0.157, 8.581, 9.894], [-4.334, 8.65, 10.049], [0.095, 4.424, 10.082], [-4.373, 2.213, 11.223], [0.104, 2.042, 11.452], [-4.186, 6.364, 11.51], [-4.255, 10.907, 11.554], [-0.151, 6.603, 11.594], [-6.407, 4.275, 11.647], [-6.381, 8.682, 13.464], [-2.06, 6.466, 13.658], [-8.229, 4.513, 13.754], [-2.887, 9.92, 13.78], [1.318, 7.563, 13.74], [-0.955, 3.205, 13.787], [-5.331, 5.45, 13.844], [-4.22, 2.22, 13.815], [-0.839, 8.632, 14.884], [-4.031, 7.68, 14.906], [-5.096, 10.988, 14.832], [0.03, 5.515, 14.927], [-2.025, 1.124, 14.894], [-3.116, 4.353, 14.889], [-7.483, 6.566, 15.106], [-6.254, 3.308, 15.14], [-2.127, 6.395, 16.583], [1.465, 7.526, 16.61], [-2.882, 9.623, 16.664], [-1.084, 3.365, 16.653], [-4.113, 13.131, 16.68], [-5.367, 5.613, 16.709], [-4.165, 1.985, 16.682], [-6.069, 8.892, 16.543], [-6.278, 3.253, 18.233], [-0.828, 8.506, 18.095], [-1.966, 1.11, 18.082], [-5.053, 10.888, 18.035], [-4.136, 7.596, 18.098], [-3.217, 4.306, 18.058], [0.216, 5.415, 18.002], [-7.428, 6.651, 18.207], [-5.356, 5.543, 19.72], [-4.183, 1.962, 19.681], [-1.138, 3.304, 19.623], [-8.392, 4.512, 19.691], [-2.885, 9.614, 19.682], [-2.104, 6.353, 19.614], [1.479, 7.531, 19.599], [-6.141, 8.82, 19.587], [-6.282, 3.25, 21.299], [-0.833, 8.508, 21.246], [-1.965, 1.082, 21.217], [-5.082, 10.864, 21.171], [-4.122, 7.578, 21.244], [-3.192, 4.287, 21.208], [0.184, 5.395, 21.018], [-7.421, 6.637, 21.29]]}, "structure_relaxed_in_r2scan": {"lattice_angstrom": [[4.324, 8.647, 0.0], [-8.647, 4.324, 0.0], [-1.422, 5.661, 40.748]], "species": ["Rh", "Rh", "Rh", "Rh", "Rh", "Rh", "Rh", "Rh", "Hf", "Hf", "Hf", "Hf", "Hf", "Hf", "Hf", "Hf", "Rh", "Rh", "Rh", "Rh", "Rh", "Rh", "Rh", "Rh", "Hf", "Te", "Te", "Te", "Te", "Te", "Zn", "Zn", "Zn", "Zn", "Zn", "Te", "Te", "Te", "Te", "Te", "Zn", "Zn", "Zn", "Zn", "Zn", "Te", "Te", "Te", "Te", "Te", "Zn", "Zn", "Zn", "Zn", "Zn", "Te", "Te", "Te", "Te", "Te", "Zn", "Zn", "Zn", "Zn", "Zn", "Te", "Te", "Te", "Te", "Te", "Zn", "Zn", "Zn", "Zn", "Zn", "Te", "Te", "Te", "Te", "Te", "Zn", "Zn", "Zn", "Zn", "Zn", "Te", "Te", "Te", "Te", "Te", "Zn", "Zn", "Zn", "Zn", "Zn", "Te", "Te", "Te", "Te", "Te", "Zn", "Zn", "Zn", "Zn", "Zn", "Te", "Te", "Te", "Te", "Te", "Hf", "Te", "Rh", "Rh", "Rh", "Rh", "Rh", "Rh", "Rh", "Hf", "Hf", "Hf", "Hf", "Hf", "Hf", "Hf", "Hf", "Rh", "Rh", "Rh", "Rh", "Rh", "Rh", "Rh", "Rh", "Hf", "Hf", "Hf", "Hf", "Hf", "Hf", "Hf", "Hf", "Rh", "Rh", "Rh", "Rh", "Rh", "Rh", "Rh", "Rh", "Hf", "Hf", "Hf", "Hf", "Hf", "Hf", "Hf", "Hf"], "cartesian_positions_angstrom": [[-4.682, 3.111, -18.157], [-5.734, 6.186, -18.178], [-4.024, 10.596, -18.158], [-2.634, 7.454, -18.065], [-0.691, 0.665, -18.126], [1.563, 5.045, -18.082], [0.385, 8.52, -18.012], [-1.451, 4.015, -18.076], [-7.03, 4.043, -16.717], [-3.621, 5.112, -16.441], [-1.712, 9.509, -16.334], [-4.898, 8.457, -16.368], [-2.618, 1.897, -16.334], [0.618, 2.939, -16.387], [2.544, 7.331, -16.356], [-0.576, 6.292, -16.34], [-3.862, 10.728, -15.329], [-4.917, 3.05, -15.307], [-2.872, 7.303, -15.214], [-5.82, 6.041, -15.34], [-0.327, 0.752, -15.269], [1.522, 5.146, -15.246], [-1.47, 3.999, -15.219], [0.366, 8.565, -15.114], [-6.5, 4.275, -13.442], [-0.046, 2.277, -13.08], [0.08, 6.514, -13.209], [-0.008, 10.612, -12.981], [-4.416, 6.38, -12.984], [-4.24, 10.925, -12.785], [-2.145, 2.166, -11.483], [-2.05, 6.388, -11.596], [2.078, 6.591, -11.483], [-6.557, 6.677, -11.443], [-2.065, 10.64, -11.332], [-6.468, 4.353, -9.982], [-2.14, 4.318, -9.947], [2.131, 8.688, -9.903], [2.137, 4.43, -9.903], [-2.152, 8.499, -9.9], [4.32, 8.642, -8.441], [-4.302, 4.343, -8.439], [-4.326, 8.64, -8.397], [-0.017, 4.327, -8.38], [-0.004, 8.638, -8.364], [-0.008, 10.827, -6.885], [-4.331, 6.48, -6.874], [-4.315, 10.816, -6.887], [0.006, 2.149, -6.882], [-0.0, 6.479, -6.847], [2.162, 6.486, -5.35], [-2.162, 2.162, -5.35], [-2.162, 6.486, -5.35], [-2.162, 10.809, -5.35], [-6.486, 6.486, -5.35], [2.162, 8.647, -3.822], [-2.162, 4.324, -3.822], [-2.162, 8.647, -3.822], [-6.486, 4.324, -3.822], [-6.486, 8.647, -3.822], [-4.324, 8.647, -2.293], [0.0, 0.0, -2.293], [0.0, 4.324, -2.293], [0.0, 8.647, -2.293], [-4.324, 4.324, -2.293], [-4.324, 10.809, -0.764], [0.0, 2.162, -0.764], [0.0, 6.486, -0.764], [0.0, 10.809, -0.764], [-4.324, 6.486, -0.764], [-2.162, 6.486, 0.764], [-2.162, 10.809, 0.764], [-6.486, 6.486, 0.764], [2.162, 6.486, 0.764], [-2.162, 2.162, 0.764], [-2.162, 8.647, 2.293], [-6.486, 4.324, 2.293], [-6.486, 8.647, 2.293], [2.162, 8.647, 2.293], [-2.162, 4.324, 2.293], [0.0, 4.324, 3.822], [0.0, 8.647, 3.822], [-4.324, 4.324, 3.822], [-4.324, 8.647, 3.822], [-8.647, 4.324, 3.822], [0.0, 6.486, 5.35], [0.0, 10.809, 5.35], [-4.324, 6.486, 5.35], [-4.324, 10.809, 5.35], [0.0, 2.162, 5.35], [-6.488, 6.544, 6.904], [2.164, 6.437, 6.87], [-2.156, 2.148, 6.864], [-2.16, 6.485, 6.853], [-2.167, 10.802, 6.886], [-1.963, 4.325, 8.353], [2.038, 8.61, 8.352], [-2.273, 8.633, 8.365], [-6.463, 8.666, 8.483], [-6.469, 4.35, 8.418], [-4.074, 4.384, 9.778], [4.142, 8.649, 9.824], [-0.166, 8.594, 9.888], [-4.329, 8.651, 10.069], [0.102, 4.444, 10.132], [-4.379, 2.216, 11.229], [0.114, 2.042, 11.47], [-4.188, 6.35, 11.511], [-4.236, 10.897, 11.543], [-0.157, 6.654, 11.602], [-6.405, 4.292, 11.742], [-6.389, 8.78, 13.554], [-2.046, 6.448, 13.673], [-8.194, 4.501, 13.76], [-2.888, 10.023, 13.788], [1.243, 7.412, 13.842], [-0.936, 3.11, 13.802], [-5.271, 5.489, 13.854], [-4.234, 2.182, 13.805], [-0.847, 8.603, 14.883], [-4.008, 7.69, 14.905], [-5.038, 11.024, 14.896], [-0.046, 5.446, 15.047], [-2.057, 1.068, 14.886], [-3.12, 4.299, 14.87], [-7.469, 6.579, 15.098], [-6.221, 3.31, 15.164], [-2.2, 6.368, 16.586], [1.458, 7.561, 16.635], [-2.832, 9.656, 16.652], [-1.148, 3.297, 16.64], [-4.095, 13.181, 16.681], [-5.392, 5.595, 16.707], [-4.173, 1.985, 16.672], [-5.986, 8.919, 16.562], [-6.28, 3.252, 18.222], [-0.822, 8.464, 18.07], [-1.976, 1.094, 18.079], [-5.031, 10.909, 18.048], [-4.138, 7.612, 18.083], [-3.245, 4.291, 18.047], [0.229, 5.406, 18.04], [-7.435, 6.69, 18.191], [-5.393, 5.583, 19.71], [-4.202, 1.936, 19.667], [-1.178, 3.308, 19.626], [-8.366, 4.571, 19.685], [-2.852, 9.6, 19.668], [-2.136, 6.33, 19.613], [1.516, 7.507, 19.613], [-6.114, 8.837, 19.592], [-6.282, 3.262, 21.257], [-0.81, 8.489, 21.22], [-1.973, 1.084, 21.212], [-5.044, 10.871, 21.16], [-4.105, 7.581, 21.227], [-3.224, 4.287, 21.186], [0.181, 5.396, 20.999], [-7.435, 6.674, 21.291]]}}], "notes_on_the_results": {"notes": ["in cells 1, 2, 3 and 4 the two interfaces together are rich in the semiconductor's anions, as the search could choose among a face's endings and add atoms; a real contact with fewer to draw on could have another barrier", "in 1 of its 4 cells the two crystals have mixed, so the interface isn't abrupt: the barrier there is that of the mixed layer found, and not of the contact's own crystal and face, and the interface energy includes the heat of that reaction, as far as this thin cell and short search let it go", "the search could add or remove atoms at the chemical potentials given, as if from a reservoir, and the interface energy includes what that gained; had the two crystals been their only source, with pure elements left over, the same cells would give 1.11 J/m², or less if those elements reacted in turn", "the calculated gap is 0.2 to 0.4 eV narrower than the measured one"]}, "run_times": ["structure search with the learned potential PET-MAD, 5 runs (64 to 159 atoms): 410 to 733 s each on 16 vCPUs (AMD EPYC, Intel Xeon).", "r²SCAN relaxation in our DFT code, 4 runs (93 to 159 atoms): 166 to 1,156 s each on 16 vCPUs (AMD EPYC).", "r²SCAN single point in our DFT code (93 atoms): 1,604 s on 16 vCPUs (Intel Xeon).", "r²SCAN single point in our DFT code, 3 runs (149 to 159 atoms): 308 to 461 s each on 60 vCPUs (AMD EPYC)."]}